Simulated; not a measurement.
{"material": "amorphous Ga₀.₉Al₀.₁O₁.₀₉N₀.₂₇ on GaN", "family": "amorphous insulators on GaN and silicon carbide", "design": {"channel": "GaN", "host": "Ga", "guest": "Al", "share": 0.1, "nitrogen": 0.2}, "what": "one periodic stack of amorphous Ga₀.₉Al₀.₁O₁.₀₉N₀.₂₇ and GaN(0001), with two interfaces", "formula": "Al6Ga171H18N137O69", "method": "Quenched from the melt with the learned potential PET-MAD, and partly relaxed in r²SCAN with the channel's inner planes held. The barriers use this stack's line-up, HSE06 edges for the channel, and dielectric-dependent PBE0 edges for the vibrating glass. The channel is two mirrored halves, whose backs are capped with hydrogen and face each other across a gap.", "check_against_measurements": {"summary": "Barriers for holes were compared with 18 photoemission values from three groups, mostly of simple oxides on GaN. A change of insulator within one group's values was 0.63 eV off, against 1.03 eV for predicting no change, but among the metal oxides alone it was hardly better than predicting no change. Barriers for electrons failed the same check (1.6 eV off, no better than no change), and oxynitrides, the interface's own dipole and the other properties are unchecked.", "properties": {"barrier for holes": {"bar": "missed, with an error in a change of 0.63 eV, where 0.5 was allowed and predicting no change gives 1.03", "least_change_taken_as_resolved": "0.65 eV"}}, "failed": {"barrier for electrons": "an error in a change of 1.63 eV, against a bar of 0.50 and 1.60 for predicting no change"}}, "known_limit": "Against 12 measured cases on GaN and SiC, ten of this method's conduction edges were within about 0.8 eV, as often high as low. MgO's was about 3 eV too low, and that of an oxide of Al and Ti 1.5 eV too high. So a change in the barrier for electrons between insulators was no better than predicting none.", "caveats": ["By our own rule, a cell is partly crystallised if its cations' strongest Bragg peak is over half a perfect crystal's. Glassy ones have 0.15 to 0.4 of it, and some lie between.", "The hybrid's gaps of these glasses can miss those of real films by about 2 eV either way. Silica's is 9.9 eV against a measured 8.9 (Afanas'ev and Stesmans, 2000), and MgO's barriers on GaN are 2.3 eV for holes and 0.1 for electrons, against a measured 1.2 and 2.8 (Supardan and colleagues, 2019)."], "against_photoemission": "This very pair wasn't compared. In the check's Ga₂O₃ on GaN, the insulator's conduction edge over the channel's valence edge is 0.38 eV below one group's measured value, and the barrier for holes is within 0.1 eV of one group's measured value. Nitrogen moves the valence edge, and this design may miss by another amount.", "quench_ps": 13.8, "partly_crystallised": false, "strongest_bragg_peak_of_the_cations": 0.21, "barriers_ev": {"electrons": 0.688, "holes": 0.213}, "r2scan_gap_at_one_k_point_ev": 0.879, "largest_force_left_ev_angstrom": 0.11, "structure_from_learned_potential": {"lattice_angstrom": [[9.567, 5.524, 0.0], [-9.567, 5.524, 0.0], [0.0, 0.0, 48.52]], "sites_fractional": [["Ga", 0.9967, 0.5006, 0.5768], ["Ga", 0.1709, 0.8363, 0.5756], ["Ga", 0.0031, 0.0054, 0.5771], ["Ga", 0.1764, 0.3399, 0.5751], ["Ga", 0.3365, 0.6741, 0.5794], ["Ga", 0.3344, 0.1659, 0.5804], ["Ga", 0.5037, 0.5032, 0.5769], ["Ga", 0.6681, 0.8353, 0.5771], ["Ga", 0.5019, 0.0041, 0.5781], ["Ga", 0.6654, 0.3324, 0.5795], ["Ga", 0.8412, 0.6717, 0.5783], ["Ga", 0.8348, 0.1675, 0.5767], ["N", 0.1652, 0.6644, 0.5644], ["N", 0.3362, 0.005, 0.5641], ["N", 0.1722, 0.1697, 0.565], ["N", 0.3405, 0.5084, 0.5642], ["N", 0.5042, 0.8385, 0.5647], ["N", 0.4998, 0.333, 0.5662], ["N", 0.6729, 0.6695, 0.5653], ["N", 0.8349, 0.002, 0.5645], ["N", 0.6706, 0.1705, 0.5651], ["N", 0.8299, 0.5007, 0.5654], ["N", 0.0023, 0.8379, 0.5648], ["N", 0.0031, 0.3346, 0.5647], ["Ga", 0.167, 0.6659, 0.5244], ["Ga", 0.3341, 0.0015, 0.5244], ["Ga", 0.1682, 0.1667, 0.5246], ["Ga", 0.3348, 0.5022, 0.5243], ["Ga", 0.5002, 0.8339, 0.5247], ["Ga", 0.4996, 0.3325, 0.5253], ["Ga", 0.6677, 0.6671, 0.5247], ["Ga", 0.8334, 0.0001, 0.5243], ["Ga", 0.6667, 0.167, 0.5247], ["Ga", 0.8322, 0.4998, 0.5248], ["Ga", 1.0, 0.8336, 0.5244], ["Ga", 0.0002, 0.3334, 0.5243], ["N", 0.0, 0.5, 0.5116], ["N", 0.1667, 0.8333, 0.5116], ["N", 0.0, 0.0, 0.5116], ["N", 0.1667, 0.3333, 0.5116], ["N", 0.3333, 0.6667, 0.5116], ["N", 0.3333, 0.1667, 0.5116], ["N", 0.5, 0.5, 0.5116], ["N", 0.6667, 0.8333, 0.5116], ["N", 0.5, 0.0, 0.5116], ["N", 0.6667, 0.3333, 0.5116], ["N", 0.8333, 0.6667, 0.5116], ["N", 0.8333, 0.1667, 0.5116], ["Ga", 0.0, 0.5, 0.4712], ["Ga", 0.1667, 0.8333, 0.4712], ["Ga", 0.0, 0.0, 0.4712], ["Ga", 0.1667, 0.3333, 0.4712], ["Ga", 0.3333, 0.6667, 0.4712], ["Ga", 0.3333, 0.1667, 0.4712], ["Ga", 0.5, 0.5, 0.4712], ["Ga", 0.6667, 0.8333, 0.4712], ["Ga", 0.5, 0.0, 0.4712], ["Ga", 0.6667, 0.3333, 0.4712], ["Ga", 0.8333, 0.6667, 0.4712], ["Ga", 0.8333, 0.1667, 0.4712], ["N", 0.1667, 0.6667, 0.458], ["N", 0.3333, 1.0, 0.458], ["N", 0.1667, 0.1667, 0.458], ["N", 0.3333, 0.5, 0.458], ["N", 0.5, 0.8333, 0.458], ["N", 0.5, 0.3333, 0.458], ["N", 0.6667, 0.6667, 0.458], ["N", 0.8333, 1.0, 0.458], ["N", 0.6667, 0.1667, 0.458], ["N", 0.8333, 0.5, 0.458], ["N", 0.0, 0.8333, 0.458], ["N", 1.0, 0.3333, 0.458], ["Ga", 0.1667, 0.6667, 0.4177], ["Ga", 0.3333, 1.0, 0.4177], ["Ga", 0.1667, 0.1667, 0.4177], ["Ga", 0.3333, 0.5, 0.4177], ["Ga", 0.5, 0.8333, 0.4177], ["Ga", 0.5, 0.3333, 0.4177], ["Ga", 0.6667, 0.6667, 0.4177], ["Ga", 0.8333, 1.0, 0.4177], ["Ga", 0.6667, 0.1667, 0.4177], ["Ga", 0.8333, 0.5, 0.4177], ["Ga", 0.0, 0.8333, 0.4177], ["Ga", 1.0, 0.3333, 0.4177], ["N", 0.0, 0.5, 0.4045], ["N", 0.1667, 0.8333, 0.4045], ["N", 0.0, 0.0, 0.4045], ["N", 0.1667, 0.3333, 0.4045], ["N", 0.3333, 0.6667, 0.4045], ["N", 0.3333, 0.1667, 0.4045], ["N", 0.5, 0.5, 0.4045], ["N", 0.6667, 0.8333, 0.4045], ["N", 0.5, 0.0, 0.4045], ["N", 0.6667, 0.3333, 0.4045], ["N", 0.8333, 0.6667, 0.4045], ["N", 0.8333, 0.1667, 0.4045], ["Ga", 0.0, 0.5, 0.3642], ["Ga", 0.1667, 0.8333, 0.3642], ["Ga", 0.0, 0.0, 0.3642], ["Ga", 0.1667, 0.3333, 0.3642], ["Ga", 0.3333, 0.6667, 0.3642], ["Ga", 0.3333, 0.1667, 0.3642], ["Ga", 0.5, 0.5, 0.3642], ["Ga", 0.6667, 0.8333, 0.3642], ["Ga", 0.5, 0.0, 0.3642], ["Ga", 0.6667, 0.3333, 0.3642], ["Ga", 0.8333, 0.6667, 0.3642], ["Ga", 0.8333, 0.1667, 0.3642], ["N", 0.1667, 0.6667, 0.351], ["N", 0.3333, 1.0, 0.351], ["N", 0.1667, 0.1667, 0.351], ["N", 0.3333, 0.5, 0.351], ["N", 0.5, 0.8333, 0.351], ["N", 0.5, 0.3333, 0.351], ["N", 0.6667, 0.6667, 0.351], ["N", 0.8333, 1.0, 0.351], ["N", 0.6667, 0.1667, 0.351], ["N", 0.8333, 0.5, 0.351], ["N", 0.0, 0.8333, 0.351], ["N", 1.0, 0.3333, 0.351], ["H", 0.3333, 1.0, 0.3299], ["H", 0.1667, 0.1667, 0.3299], ["H", 0.3333, 0.5, 0.3299], ["H", 0.5, 0.8333, 0.3299], ["H", 0.6667, 0.6667, 0.3299], ["H", 0.6667, 0.1667, 0.3299], ["H", 0.8333, 0.5, 0.3299], ["H", 0.0, 0.8333, 0.3299], ["H", 1.0, 0.3333, 0.3299], ["Ga", 0.0034, 0.4976, 0.0015], ["Ga", 0.1677, 0.8291, 0.001], ["Ga", 0.0027, 0.9981, 0.9992], ["Ga", 0.1712, 0.3298, 0.9992], ["Ga", 0.3379, 0.6639, 0.0003], ["Ga", 0.3346, 0.1621, 0.0001], ["Ga", 0.5064, 0.4977, 0.0015], ["Ga", 0.6684, 0.8333, 0.0009], ["Ga", 0.4992, 0.9951, 0.9984], ["Ga", 0.6724, 0.3304, 0.0006], ["Ga", 0.8346, 0.6643, 0.0022], ["Ga", 0.8354, 0.1635, 0.0012], ["N", 0.1702, 0.6635, 0.0138], ["N", 0.3335, 0.9965, 0.0133], ["N", 0.169, 0.1639, 0.0129], ["N", 0.3369, 0.4958, 0.0131], ["N", 0.5015, 0.8316, 0.0138], ["N", 0.5035, 0.3284, 0.0129], ["N", 0.6688, 0.6669, 0.014], ["N", 0.8373, 0.9982, 0.0135], ["N", 0.6673, 0.1625, 0.013], ["N", 0.8366, 0.4977, 0.014], ["N", 0.0018, 0.8324, 0.0135], ["N", 0.005, 0.3305, 0.0131], ["Ga", 0.1675, 0.6665, 0.0538], ["Ga", 0.3338, 0.9996, 0.0534], ["Ga", 0.1668, 0.1663, 0.0533], ["Ga", 0.3333, 0.4994, 0.0535], ["Ga", 0.5001, 0.8335, 0.0535], ["Ga", 0.5003, 0.3323, 0.0535], ["Ga", 0.6668, 0.6672, 0.054], ["Ga", 0.8341, 0.9996, 0.0536], ["Ga", 0.6662, 0.1656, 0.0534], ["Ga", 0.8338, 0.4996, 0.0541], ["Ga", 0.0006, 0.8339, 0.0537], ["Ga", 0.0011, 0.3329, 0.0536], ["N", 0.0, 0.5, 0.0667], ["N", 0.1667, 0.8333, 0.0667], ["N", 0.0, 0.0, 0.0667], ["N", 0.1667, 0.3333, 0.0667], ["N", 0.3333, 0.6667, 0.0667], ["N", 0.3333, 0.1667, 0.0667], ["N", 0.5, 0.5, 0.0667], ["N", 0.6667, 0.8333, 0.0667], ["N", 0.5, 0.0, 0.0667], ["N", 0.6667, 0.3333, 0.0667], ["N", 0.8333, 0.6667, 0.0667], ["N", 0.8333, 0.1667, 0.0667], ["Ga", 0.0, 0.5, 0.1071], ["Ga", 0.1667, 0.8333, 0.1071], ["Ga", 0.0, 0.0, 0.1071], ["Ga", 0.1667, 0.3333, 0.1071], ["Ga", 0.3333, 0.6667, 0.1071], ["Ga", 0.3333, 0.1667, 0.1071], ["Ga", 0.5, 0.5, 0.1071], ["Ga", 0.6667, 0.8333, 0.1071], ["Ga", 0.5, 0.0, 0.1071], ["Ga", 0.6667, 0.3333, 0.1071], ["Ga", 0.8333, 0.6667, 0.1071], ["Ga", 0.8333, 0.1667, 0.1071], ["N", 0.1667, 0.6667, 0.1202], ["N", 0.3333, 1.0, 0.1202], ["N", 0.1667, 0.1667, 0.1202], ["N", 0.3333, 0.5, 0.1202], ["N", 0.5, 0.8333, 0.1202], ["N", 0.5, 0.3333, 0.1202], ["N", 0.6667, 0.6667, 0.1202], ["N", 0.8333, 1.0, 0.1202], ["N", 0.6667, 0.1667, 0.1202], ["N", 0.8333, 0.5, 0.1202], ["N", 0.0, 0.8333, 0.1202], ["N", 1.0, 0.3333, 0.1202], ["Ga", 0.1667, 0.6667, 0.1606], ["Ga", 0.3333, 1.0, 0.1606], ["Ga", 0.1667, 0.1667, 0.1606], ["Ga", 0.3333, 0.5, 0.1606], ["Ga", 0.5, 0.8333, 0.1606], ["Ga", 0.5, 0.3333, 0.1606], ["Ga", 0.6667, 0.6667, 0.1606], ["Ga", 0.8333, 1.0, 0.1606], ["Ga", 0.6667, 0.1667, 0.1606], ["Ga", 0.8333, 0.5, 0.1606], ["Ga", 0.0, 0.8333, 0.1606], ["Ga", 1.0, 0.3333, 0.1606], ["N", 0.0, 0.5, 0.1738], ["N", 0.1667, 0.8333, 0.1738], ["N", 0.0, 0.0, 0.1738], ["N", 0.1667, 0.3333, 0.1738], ["N", 0.3333, 0.6667, 0.1738], ["N", 0.3333, 0.1667, 0.1738], ["N", 0.5, 0.5, 0.1738], ["N", 0.6667, 0.8333, 0.1738], ["N", 0.5, 0.0, 0.1738], ["N", 0.6667, 0.3333, 0.1738], ["N", 0.8333, 0.6667, 0.1738], ["N", 0.8333, 0.1667, 0.1738], ["Ga", 0.0, 0.5, 0.2141], ["Ga", 0.1667, 0.8333, 0.2141], ["Ga", 0.0, 0.0, 0.2141], ["Ga", 0.1667, 0.3333, 0.2141], ["Ga", 0.3333, 0.6667, 0.2141], ["Ga", 0.3333, 0.1667, 0.2141], ["Ga", 0.5, 0.5, 0.2141], ["Ga", 0.6667, 0.8333, 0.2141], ["Ga", 0.5, 0.0, 0.2141], ["Ga", 0.6667, 0.3333, 0.2141], ["Ga", 0.8333, 0.6667, 0.2141], ["Ga", 0.8333, 0.1667, 0.2141], ["N", 0.1667, 0.6667, 0.2273], ["N", 0.3333, 1.0, 0.2273], ["N", 0.1667, 0.1667, 0.2273], ["N", 0.3333, 0.5, 0.2273], ["N", 0.5, 0.8333, 0.2273], ["N", 0.5, 0.3333, 0.2273], ["N", 0.6667, 0.6667, 0.2273], ["N", 0.8333, 1.0, 0.2273], ["N", 0.6667, 0.1667, 0.2273], ["N", 0.8333, 0.5, 0.2273], ["N", 0.0, 0.8333, 0.2273], ["N", 1.0, 0.3333, 0.2273], ["H", 0.3333, 1.0, 0.2483], ["H", 0.1667, 0.1667, 0.2483], ["H", 0.3333, 0.5, 0.2483], ["H", 0.5, 0.8333, 0.2483], ["H", 0.6667, 0.6667, 0.2483], ["H", 0.6667, 0.1667, 0.2483], ["H", 0.8333, 0.5, 0.2483], ["H", 0.0, 0.8333, 0.2483], ["H", 1.0, 0.3333, 0.2483], ["O", 0.9135, 0.8842, 0.7058], ["N", 0.7999, 0.7184, 0.8159], ["O", 0.1836, 0.2881, 0.7805], ["O", 0.1307, 0.7846, 0.9635], ["Ga", 0.6874, 0.3747, 0.6921], ["Ga", 0.6774, 0.5014, 0.9467], ["N", 0.3504, 0.6887, 0.6176], ["O", 0.0134, 0.4909, 0.9627], ["O", 0.9325, 0.3223, 0.7625], ["O", 0.889, 0.1831, 0.7136], ["N", 0.156, 0.7211, 0.6623], ["Ga", 0.4881, 0.4591, 0.6823], ["Ga", 0.3091, 0.076, 0.7443], ["O", 0.7001, 0.35, 0.9618], ["O", 0.7656, 0.969, 0.6673], ["Ga", 0.784, 0.1077, 0.7478], ["O", 0.5329, 0.8286, 0.7652], ["Ga", 0.8553, 0.3329, 0.9465], ["Ga", 0.9741, 0.9583, 0.8972], ["Ga", 0.1547, 0.3468, 0.6811], ["N", 0.4812, 0.9753, 0.9601], ["N", 0.8323, 0.007, 0.9073], ["O", 0.64, 0.3056, 0.8618], ["N", 0.0908, 0.9273, 0.6592], ["Ga", 0.1758, 0.1565, 0.9439], ["Ga", 0.3605, 0.5063, 0.9474], ["Ga", 0.6352, 0.8777, 0.8849], ["Ga", 0.8337, 0.005, 0.9461], ["N", 0.0163, 0.6386, 0.7915], ["O", 0.416, 0.3754, 0.8684], ["O", 0.4442, 0.9165, 0.8174], ["O", 0.6456, 0.3073, 0.618], ["Ga", 0.2916, 0.9254, 0.8368], ["Ga", 0.0823, 0.3528, 0.8486], ["O", 0.1622, 0.6692, 0.9153], ["O", 0.3945, 0.9832, 0.6608], ["O", 0.175, 0.8292, 0.6127], ["Ga", 0.3498, 0.5331, 0.6299], ["O", 0.2019, 0.4918, 0.8725], ["Ga", 0.4846, 0.1554, 0.64], ["Ga", 0.0587, 0.5449, 0.6756], ["Ga", 0.0878, 0.0218, 0.6932], ["N", 0.0554, 0.4391, 0.8164], ["O", 0.2087, 0.3275, 0.9608], ["O", 0.85, 0.6749, 0.6184], ["O", 0.0316, 0.3782, 0.658], ["O", 0.2874, 0.5615, 0.7605], ["O", 0.7101, 0.84, 0.6152], ["O", 0.1447, 0.9002, 0.8144], ["Ga", 0.292, 0.5561, 0.7228], ["O", 0.7674, 0.9152, 0.8544], ["Ga", 0.8192, 0.6174, 0.7877], ["Ga", 0.4014, 0.7364, 0.835], ["Ga", 0.7426, 0.1024, 0.688], ["N", 0.5144, 0.7032, 0.8596], ["O", 0.9633, 0.0295, 0.8121], ["Ga", 0.4387, 0.0907, 0.9418], ["N", 0.0015, 0.9947, 0.9591], ["O", 0.1594, 0.1241, 0.9058], ["Al", 0.4996, 0.8288, 0.9468], ["O", 0.7628, 0.4228, 0.7826], ["Ga", 0.8693, 0.6367, 0.8889], ["Ga", 0.3319, 0.8355, 0.6332], ["Ga", 0.7978, 0.3665, 0.6406], ["O", 0.87, 0.3198, 0.9106], ["O", 0.647, 0.6551, 0.6663], ["Ga", 0.1148, 0.8329, 0.7764], ["Ga", 0.0345, 0.7651, 0.6395], ["Ga", 0.3914, 0.5326, 0.8794], ["O", 0.5215, 0.4995, 0.9631], ["O", 0.4642, 0.1747, 0.91], ["O", 0.1844, 0.3676, 0.6134], ["O", 0.1399, 0.2202, 0.8497], ["O", 0.7631, 0.3409, 0.7243], ["Ga", 0.8167, 0.1627, 0.8915], ["Ga", 0.4693, 0.6426, 0.7763], ["Ga", 0.5988, 0.424, 0.8785], ["Ga", 0.5273, 0.1403, 0.8775], ["O", 0.3978, 0.7299, 0.71], ["O", 0.8468, 0.1711, 0.9628], ["Al", 0.1648, 0.6496, 0.9495], ["O", 0.3714, 0.5964, 0.8093], ["O", 0.8578, 0.4901, 0.6705], ["Ga", 0.9865, 0.8105, 0.9471], ["Ga", 0.2633, 0.1913, 0.8714], ["O", 0.626, 0.0479, 0.8812], ["Al", 0.9449, 0.0686, 0.8467], ["O", 0.3233, 0.1438, 0.9612], ["O", 0.3303, 0.1647, 0.6196], ["O", 0.3697, 0.4388, 0.7158], ["N", 0.1137, 0.4686, 0.7062], ["N", 0.2412, 0.7404, 0.8484], ["Ga", 0.4944, 0.4233, 0.7405], ["Ga", 0.4788, 0.9521, 0.7803], ["Ga", 0.8431, 0.0064, 0.6319], ["O", 0.826, 0.6597, 0.9639], ["Ga", 0.7448, 0.8103, 0.6879], ["O", 0.6336, 0.0118, 0.7192], ["Ga", 0.2318, 0.8979, 0.6819], ["O", 0.3952, 0.4775, 0.9137], ["O", 0.7035, 0.215, 0.6668], ["Ga", 0.1537, 0.6315, 0.8806], ["O", 0.5282, 0.3158, 0.668], ["N", 0.1134, 0.1726, 0.6712], ["N", 0.9612, 0.7958, 0.9101], ["O", 0.9077, 0.2026, 0.8577], ["O", 0.7126, 0.6125, 0.8692], ["O", 0.9506, 0.4451, 0.6142], ["Ga", 0.8481, 0.8528, 0.7419], ["Al", 0.0195, 0.3359, 0.6238], ["Ga", 0.6444, 0.2806, 0.7579], ["O", 0.3141, 0.9247, 0.765], ["O", 0.3451, 0.0752, 0.8598], ["O", 0.6665, 0.8614, 0.9628], ["O", 0.4853, 0.0091, 0.615], ["N", 0.2232, 0.9971, 0.7115], ["O", 0.6471, 0.118, 0.7703], ["O", 0.5124, 0.7963, 0.9129], ["Al", 0.5443, 0.835, 0.728], ["O", 0.9779, 0.5912, 0.8647], ["Ga", 0.0552, 0.1075, 0.7799], ["O", 0.5124, 0.5305, 0.6154], ["Ga", 0.6833, 0.6688, 0.6293], ["O", 0.5717, 0.5642, 0.7669], ["Ga", 0.9471, 0.3637, 0.7254], ["Ga", 0.9713, 0.8711, 0.8252], ["Ga", 0.6849, 0.7233, 0.8436], ["Ga", 0.163, 0.0989, 0.6403], ["O", 0.3398, 0.4677, 0.6646], ["O", 0.0185, 0.9609, 0.86], ["Ga", 0.198, 0.4484, 0.7916], ["O", 0.623, 0.4848, 0.7096], ["O", 0.8802, 0.0191, 0.7587], ["O", 0.7178, 0.4883, 0.9112], ["O", 0.1356, 0.0112, 0.7648], ["Al", 0.9335, 0.4401, 0.7876], ["O", 0.6708, 0.7832, 0.7234], ["N", 0.4682, 0.2494, 0.751], ["O", 0.0073, 0.0333, 0.6152], ["N", 0.3369, 0.6583, 0.9608], ["O", 0.9099, 0.7501, 0.7594], ["Ga", 0.0709, 0.6208, 0.828], ["O", 0.864, 0.1718, 0.6164]]}, "structure_after_r2scan": {"lattice_angstrom": [[9.567, 5.524, 0.0], [-9.567, 5.524, 0.0], [0.0, 0.0, 48.52]], "sites_fractional": [["Ga", 0.9938, 0.4996, 0.577], ["Ga", 0.1683, 0.8354, 0.5759], ["Ga", 0.0008, 0.0043, 0.5773], ["Ga", 0.1731, 0.3388, 0.5753], ["Ga", 0.3344, 0.6734, 0.5797], ["Ga", 0.3324, 0.1647, 0.5813], ["Ga", 0.5005, 0.502, 0.5772], ["Ga", 0.6671, 0.8352, 0.5776], ["Ga", 0.4996, 0.003, 0.5786], ["Ga", 0.6631, 0.3322, 0.5796], ["Ga", 0.8377, 0.6705, 0.5788], ["Ga", 0.8326, 0.1658, 0.5767], ["N", 0.1631, 0.6637, 0.5645], ["N", 0.3341, 0.0042, 0.5644], ["N", 0.1706, 0.1692, 0.5652], ["N", 0.3377, 0.5072, 0.5643], ["N", 0.5028, 0.838, 0.565], ["N", 0.497, 0.3321, 0.5662], ["N", 0.67, 0.6686, 0.5653], ["N", 0.8332, 0.0011, 0.5643], ["N", 0.6683, 0.1697, 0.5653], ["N", 0.8279, 0.5006, 0.5653], ["N", 0.9995, 0.8364, 0.5649], ["N", 0.0004, 0.3339, 0.5645], ["Ga", 0.1668, 0.6659, 0.5247], ["Ga", 0.334, 0.0015, 0.5248], ["Ga", 0.1683, 0.1667, 0.5249], ["Ga", 0.3346, 0.5021, 0.5245], ["Ga", 0.5002, 0.8341, 0.525], ["Ga", 0.499, 0.3322, 0.5255], ["Ga", 0.6675, 0.667, 0.5249], ["Ga", 0.8331, 0.9999, 0.5244], ["Ga", 0.6664, 0.1669, 0.525], ["Ga", 0.832, 0.4999, 0.5249], ["Ga", 0.9996, 0.8334, 0.5247], ["Ga", 0.9999, 0.3334, 0.5243], ["N", 0.0, 0.5, 0.5116], ["N", 0.1667, 0.8333, 0.5116], ["N", 0.0, 0.0, 0.5116], ["N", 0.1667, 0.3333, 0.5116], ["N", 0.3333, 0.6667, 0.5116], ["N", 0.3333, 0.1667, 0.5116], ["N", 0.5, 0.5, 0.5116], ["N", 0.6667, 0.8333, 0.5116], ["N", 0.5, 0.0, 0.5116], ["N", 0.6667, 0.3333, 0.5116], ["N", 0.8333, 0.6667, 0.5116], ["N", 0.8333, 0.1667, 0.5116], ["Ga", 0.0, 0.5, 0.4712], ["Ga", 0.1667, 0.8333, 0.4712], ["Ga", 0.0, 0.0, 0.4712], ["Ga", 0.1667, 0.3333, 0.4712], ["Ga", 0.3333, 0.6667, 0.4712], ["Ga", 0.3333, 0.1667, 0.4712], ["Ga", 0.5, 0.5, 0.4712], ["Ga", 0.6667, 0.8333, 0.4712], ["Ga", 0.5, 0.0, 0.4712], ["Ga", 0.6667, 0.3333, 0.4712], ["Ga", 0.8333, 0.6667, 0.4712], ["Ga", 0.8333, 0.1667, 0.4712], ["N", 0.1667, 0.6667, 0.458], ["N", 0.3333, 1.0, 0.458], ["N", 0.1667, 0.1667, 0.458], ["N", 0.3333, 0.5, 0.458], ["N", 0.5, 0.8333, 0.458], ["N", 0.5, 0.3333, 0.458], ["N", 0.6667, 0.6667, 0.458], ["N", 0.8333, 1.0, 0.458], ["N", 0.6667, 0.1667, 0.458], ["N", 0.8333, 0.5, 0.458], ["N", 0.0, 0.8333, 0.458], ["N", 1.0, 0.3333, 0.458], ["Ga", 0.1667, 0.6667, 0.4177], ["Ga", 0.3333, 1.0, 0.4177], ["Ga", 0.1667, 0.1667, 0.4177], ["Ga", 0.3333, 0.5, 0.4177], ["Ga", 0.5, 0.8333, 0.4177], ["Ga", 0.5, 0.3333, 0.4177], ["Ga", 0.6667, 0.6667, 0.4177], ["Ga", 0.8333, 1.0, 0.4177], ["Ga", 0.6667, 0.1667, 0.4177], ["Ga", 0.8333, 0.5, 0.4177], ["Ga", 0.0, 0.8333, 0.4177], ["Ga", 1.0, 0.3333, 0.4177], ["N", 0.0, 0.5, 0.4045], ["N", 0.1667, 0.8333, 0.4045], ["N", 0.0, 0.0, 0.4045], ["N", 0.1667, 0.3333, 0.4045], ["N", 0.3333, 0.6667, 0.4045], ["N", 0.3333, 0.1667, 0.4045], ["N", 0.5, 0.5, 0.4045], ["N", 0.6667, 0.8333, 0.4045], ["N", 0.5, 0.0, 0.4045], ["N", 0.6667, 0.3333, 0.4045], ["N", 0.8333, 0.6667, 0.4045], ["N", 0.8333, 0.1667, 0.4045], ["Ga", 0.0, 0.5, 0.3642], ["Ga", 0.1667, 0.8333, 0.3642], ["Ga", 0.0, 0.0, 0.3642], ["Ga", 0.1667, 0.3333, 0.3642], ["Ga", 0.3333, 0.6667, 0.3642], ["Ga", 0.3333, 0.1667, 0.3642], ["Ga", 0.5, 0.5, 0.3642], ["Ga", 0.6667, 0.8333, 0.3642], ["Ga", 0.5, 0.0, 0.3642], ["Ga", 0.6667, 0.3333, 0.3642], ["Ga", 0.8333, 0.6667, 0.3642], ["Ga", 0.8333, 0.1667, 0.3642], ["N", 0.1667, 0.6667, 0.351], ["N", 0.3333, 1.0, 0.351], ["N", 0.1667, 0.1667, 0.351], ["N", 0.3333, 0.5, 0.351], ["N", 0.5, 0.8333, 0.351], ["N", 0.5, 0.3333, 0.351], ["N", 0.6667, 0.6667, 0.351], ["N", 0.8333, 1.0, 0.351], ["N", 0.6667, 0.1667, 0.351], ["N", 0.8333, 0.5, 0.351], ["N", 0.0, 0.8333, 0.351], ["N", 1.0, 0.3333, 0.351], ["H", 0.3333, 1.0, 0.3299], ["H", 0.1667, 0.1667, 0.3299], ["H", 0.3333, 0.5, 0.3299], ["H", 0.5, 0.8333, 0.3299], ["H", 0.6667, 0.6667, 0.3299], ["H", 0.6667, 0.1667, 0.3299], ["H", 0.8333, 0.5, 0.3299], ["H", 0.0, 0.8333, 0.3299], ["H", 1.0, 0.3333, 0.3299], ["Ga", 0.0006, 0.4983, 0.0014], ["Ga", 0.1642, 0.8304, 0.0007], ["Ga", 0.9992, 0.999, 0.9989], ["Ga", 0.1684, 0.3305, 0.9992], ["Ga", 0.3344, 0.665, 0.0003], ["Ga", 0.3304, 0.1624, 0.9999], ["Ga", 0.5025, 0.4986, 0.0011], ["Ga", 0.6655, 0.8341, 0.0006], ["Ga", 0.4965, 0.9966, 0.9982], ["Ga", 0.6691, 0.3316, 0.0004], ["Ga", 0.8321, 0.6648, 0.0017], ["Ga", 0.8328, 0.1648, 0.001], ["N", 0.1671, 0.6649, 0.0137], ["N", 0.3307, 0.9974, 0.0132], ["N", 0.1657, 0.1644, 0.013], ["N", 0.334, 0.4968, 0.0131], ["N", 0.4989, 0.8325, 0.0137], ["N", 0.5001, 0.3292, 0.0127], ["N", 0.6662, 0.6674, 0.0138], ["N", 0.8342, 0.9992, 0.0134], ["N", 0.665, 0.164, 0.013], ["N", 0.8342, 0.4986, 0.014], ["N", 0.9987, 0.8332, 0.0134], ["N", 0.0027, 0.3316, 0.0131], ["Ga", 0.1671, 0.6668, 0.0537], ["Ga", 0.3334, 0.9997, 0.0532], ["Ga", 0.1664, 0.1663, 0.0532], ["Ga", 0.3331, 0.4996, 0.0533], ["Ga", 0.4998, 0.8337, 0.0534], ["Ga", 0.4999, 0.3324, 0.0533], ["Ga", 0.6665, 0.6673, 0.0538], ["Ga", 0.8338, 0.9998, 0.0535], ["Ga", 0.6659, 0.1658, 0.0532], ["Ga", 0.8335, 0.4997, 0.0539], ["Ga", 0.0002, 0.834, 0.0535], ["Ga", 0.0009, 0.333, 0.0534], ["N", 0.0, 0.5, 0.0667], ["N", 0.1667, 0.8333, 0.0667], ["N", 0.0, 0.0, 0.0667], ["N", 0.1667, 0.3333, 0.0667], ["N", 0.3333, 0.6667, 0.0667], ["N", 0.3333, 0.1667, 0.0667], ["N", 0.5, 0.5, 0.0667], ["N", 0.6667, 0.8333, 0.0667], ["N", 0.5, 0.0, 0.0667], ["N", 0.6667, 0.3333, 0.0667], ["N", 0.8333, 0.6667, 0.0667], ["N", 0.8333, 0.1667, 0.0667], ["Ga", 0.0, 0.5, 0.1071], ["Ga", 0.1667, 0.8333, 0.1071], ["Ga", 0.0, 0.0, 0.1071], ["Ga", 0.1667, 0.3333, 0.1071], ["Ga", 0.3333, 0.6667, 0.1071], ["Ga", 0.3333, 0.1667, 0.1071], ["Ga", 0.5, 0.5, 0.1071], ["Ga", 0.6667, 0.8333, 0.1071], ["Ga", 0.5, 0.0, 0.1071], ["Ga", 0.6667, 0.3333, 0.1071], ["Ga", 0.8333, 0.6667, 0.1071], ["Ga", 0.8333, 0.1667, 0.1071], ["N", 0.1667, 0.6667, 0.1202], ["N", 0.3333, 1.0, 0.1202], ["N", 0.1667, 0.1667, 0.1202], ["N", 0.3333, 0.5, 0.1202], ["N", 0.5, 0.8333, 0.1202], ["N", 0.5, 0.3333, 0.1202], ["N", 0.6667, 0.6667, 0.1202], ["N", 0.8333, 1.0, 0.1202], ["N", 0.6667, 0.1667, 0.1202], ["N", 0.8333, 0.5, 0.1202], ["N", 0.0, 0.8333, 0.1202], ["N", 1.0, 0.3333, 0.1202], ["Ga", 0.1667, 0.6667, 0.1606], ["Ga", 0.3333, 1.0, 0.1606], ["Ga", 0.1667, 0.1667, 0.1606], ["Ga", 0.3333, 0.5, 0.1606], ["Ga", 0.5, 0.8333, 0.1606], ["Ga", 0.5, 0.3333, 0.1606], ["Ga", 0.6667, 0.6667, 0.1606], ["Ga", 0.8333, 1.0, 0.1606], ["Ga", 0.6667, 0.1667, 0.1606], ["Ga", 0.8333, 0.5, 0.1606], ["Ga", 0.0, 0.8333, 0.1606], ["Ga", 1.0, 0.3333, 0.1606], ["N", 0.0, 0.5, 0.1738], ["N", 0.1667, 0.8333, 0.1738], ["N", 0.0, 0.0, 0.1738], ["N", 0.1667, 0.3333, 0.1738], ["N", 0.3333, 0.6667, 0.1738], ["N", 0.3333, 0.1667, 0.1738], ["N", 0.5, 0.5, 0.1738], ["N", 0.6667, 0.8333, 0.1738], ["N", 0.5, 0.0, 0.1738], ["N", 0.6667, 0.3333, 0.1738], ["N", 0.8333, 0.6667, 0.1738], ["N", 0.8333, 0.1667, 0.1738], ["Ga", 0.0, 0.5, 0.2141], ["Ga", 0.1667, 0.8333, 0.2141], ["Ga", 0.0, 0.0, 0.2141], ["Ga", 0.1667, 0.3333, 0.2141], ["Ga", 0.3333, 0.6667, 0.2141], ["Ga", 0.3333, 0.1667, 0.2141], ["Ga", 0.5, 0.5, 0.2141], ["Ga", 0.6667, 0.8333, 0.2141], ["Ga", 0.5, 0.0, 0.2141], ["Ga", 0.6667, 0.3333, 0.2141], ["Ga", 0.8333, 0.6667, 0.2141], ["Ga", 0.8333, 0.1667, 0.2141], ["N", 0.1667, 0.6667, 0.2273], ["N", 0.3333, 1.0, 0.2273], ["N", 0.1667, 0.1667, 0.2273], ["N", 0.3333, 0.5, 0.2273], ["N", 0.5, 0.8333, 0.2273], ["N", 0.5, 0.3333, 0.2273], ["N", 0.6667, 0.6667, 0.2273], ["N", 0.8333, 1.0, 0.2273], ["N", 0.6667, 0.1667, 0.2273], ["N", 0.8333, 0.5, 0.2273], ["N", 0.0, 0.8333, 0.2273], ["N", 1.0, 0.3333, 0.2273], ["H", 0.3333, 1.0, 0.2483], ["H", 0.1667, 0.1667, 0.2483], ["H", 0.3333, 0.5, 0.2483], ["H", 0.5, 0.8333, 0.2483], ["H", 0.6667, 0.6667, 0.2483], ["H", 0.6667, 0.1667, 0.2483], ["H", 0.8333, 0.5, 0.2483], ["H", 0.0, 0.8333, 0.2483], ["H", 1.0, 0.3333, 0.2483], ["O", 0.8941, 0.8785, 0.7058], ["N", 0.7755, 0.721, 0.8154], ["O", 0.1608, 0.2881, 0.7802], ["O", 0.1248, 0.7872, 0.9633], ["Ga", 0.6755, 0.3945, 0.6939], ["Ga", 0.6702, 0.503, 0.9465], ["N", 0.3437, 0.6866, 0.6179], ["O", 0.0081, 0.4927, 0.9627], ["O", 0.9102, 0.3224, 0.7624], ["O", 0.8595, 0.1805, 0.7124], ["N", 0.1448, 0.7165, 0.6625], ["Ga", 0.4679, 0.4553, 0.6834], ["Ga", 0.2851, 0.0735, 0.7447], ["O", 0.6957, 0.3537, 0.9619], ["O", 0.7493, 0.9639, 0.6671], ["Ga", 0.7559, 0.1015, 0.7465], ["O", 0.5073, 0.8278, 0.7646], ["Ga", 0.8493, 0.3351, 0.9465], ["Ga", 0.9601, 0.9614, 0.8969], ["Ga", 0.1341, 0.338, 0.6815], ["N", 0.4785, 0.9789, 0.9599], ["N", 0.819, 0.0106, 0.907], ["O", 0.6201, 0.3087, 0.8618], ["N", 0.0809, 0.9234, 0.6593], ["Ga", 0.1677, 0.1574, 0.9433], ["Ga", 0.352, 0.5073, 0.947], ["Ga", 0.6157, 0.8796, 0.884], ["Ga", 0.8263, 0.0071, 0.9455], ["N", 0.9924, 0.6376, 0.7918], ["O", 0.3956, 0.3782, 0.8672], ["O", 0.4215, 0.9177, 0.8171], ["O", 0.6384, 0.3114, 0.6176], ["Ga", 0.2684, 0.9267, 0.8363], ["Ga", 0.059, 0.3545, 0.8486], ["O", 0.1532, 0.6732, 0.9153], ["O", 0.3842, 0.9769, 0.6615], ["O", 0.1679, 0.8261, 0.6129], ["Ga", 0.3413, 0.5303, 0.6303], ["O", 0.1808, 0.4933, 0.8724], ["Ga", 0.4882, 0.1493, 0.6411], ["Ga", 0.0459, 0.5414, 0.6762], ["Ga", 0.0674, 0.0136, 0.6927], ["N", 0.0316, 0.4392, 0.8163], ["O", 0.2026, 0.3281, 0.9608], ["O", 0.8417, 0.6718, 0.6186], ["O", 0.0162, 0.3758, 0.6579], ["O", 0.2616, 0.5607, 0.7608], ["O", 0.7096, 0.8409, 0.6154], ["O", 0.1211, 0.9017, 0.8142], ["Ga", 0.2684, 0.5501, 0.7233], ["O", 0.7454, 0.9176, 0.8538], ["Ga", 0.7972, 0.6169, 0.7881], ["Ga", 0.378, 0.7381, 0.8351], ["Ga", 0.7151, 0.0936, 0.6866], ["N", 0.4923, 0.7055, 0.8593], ["O", 0.9393, 0.0309, 0.8118], ["Ga", 0.4276, 0.0875, 0.9416], ["N", 0.9941, 0.9959, 0.9588], ["O", 0.1456, 0.1271, 0.9054], ["Al", 0.4938, 0.8304, 0.9468], ["O", 0.7398, 0.4221, 0.7824], ["Ga", 0.8495, 0.6382, 0.8887], ["Ga", 0.3219, 0.8298, 0.6341], ["Ga", 0.7873, 0.3629, 0.6408], ["O", 0.8573, 0.3228, 0.9105], ["O", 0.6322, 0.6514, 0.6664], ["Ga", 0.0899, 0.8317, 0.7765], ["Ga", 0.0261, 0.7624, 0.6395], ["Ga", 0.37, 0.5338, 0.8787], ["O", 0.5139, 0.501, 0.9627], ["O", 0.4455, 0.1709, 0.9102], ["O", 0.1767, 0.3678, 0.6133], ["O", 0.1181, 0.2228, 0.8494], ["O", 0.7413, 0.3425, 0.7242], ["Ga", 0.7983, 0.1635, 0.8916], ["Ga", 0.4432, 0.6433, 0.7767], ["Ga", 0.5781, 0.4279, 0.878], ["Ga", 0.5073, 0.1422, 0.877], ["O", 0.3746, 0.722, 0.7094], ["O", 0.8416, 0.1737, 0.9627], ["Al", 0.1583, 0.6521, 0.9492], ["O", 0.3466, 0.597, 0.8096], ["O", 0.8426, 0.482, 0.6713], ["Ga", 0.9799, 0.813, 0.9463], ["Ga", 0.2436, 0.194, 0.8702], ["O", 0.6064, 0.0499, 0.8817], ["Al", 0.9231, 0.0707, 0.8464], ["O", 0.3129, 0.1412, 0.9613], ["O", 0.3261, 0.1605, 0.6203], ["O", 0.3422, 0.4291, 0.7162], ["N", 0.0921, 0.4594, 0.7065], ["N", 0.2183, 0.7428, 0.8483], ["Ga", 0.4679, 0.4208, 0.7418], ["Ga", 0.4552, 0.9517, 0.78], ["Ga", 0.8437, 0.0076, 0.6333], ["O", 0.821, 0.6602, 0.9636], ["Ga", 0.7253, 0.8063, 0.6882], ["O", 0.6058, 0.006, 0.7177], ["Ga", 0.2196, 0.8961, 0.6823], ["O", 0.3785, 0.4778, 0.9129], ["O", 0.6794, 0.1946, 0.6613], ["Ga", 0.1324, 0.6333, 0.8805], ["O", 0.5209, 0.3211, 0.6695], ["N", 0.0881, 0.1633, 0.6699], ["N", 0.9487, 0.7984, 0.9095], ["O", 0.8851, 0.2036, 0.8576], ["O", 0.6928, 0.6169, 0.8694], ["O", 0.9409, 0.4412, 0.6139], ["Ga", 0.8276, 0.8521, 0.742], ["Al", 0.0113, 0.3337, 0.624], ["Ga", 0.6211, 0.28, 0.758], ["O", 0.2888, 0.9226, 0.7652], ["O", 0.3257, 0.0788, 0.8591], ["O", 0.6608, 0.8627, 0.9629], ["O", 0.4789, 0.0047, 0.6154], ["N", 0.2083, 0.9984, 0.7111], ["O", 0.6226, 0.1155, 0.7691], ["O", 0.5037, 0.7965, 0.9132], ["Al", 0.5199, 0.8305, 0.7274], ["O", 0.956, 0.5896, 0.865], ["Ga", 0.031, 0.1082, 0.7796], ["O", 0.5052, 0.5307, 0.6154], ["Ga", 0.6753, 0.6679, 0.6299], ["O", 0.543, 0.5627, 0.7674], ["Ga", 0.9235, 0.3603, 0.7254], ["Ga", 0.9475, 0.8722, 0.8248], ["Ga", 0.6625, 0.725, 0.8433], ["Ga", 0.1573, 0.0958, 0.6405], ["O", 0.3215, 0.4602, 0.6648], ["O", 0.9969, 0.9633, 0.8596], ["Ga", 0.1743, 0.4473, 0.792], ["O", 0.6031, 0.4944, 0.7115], ["O", 0.8569, 0.0189, 0.7579], ["O", 0.7001, 0.4894, 0.9107], ["O", 0.1094, 0.0099, 0.7642], ["Al", 0.9102, 0.4388, 0.7875], ["O", 0.6504, 0.784, 0.7233], ["N", 0.4444, 0.2476, 0.7514], ["O", 0.0036, 0.0298, 0.615], ["N", 0.3302, 0.66, 0.9608], ["O", 0.886, 0.7466, 0.7592], ["Ga", 0.0485, 0.6206, 0.8281], ["O", 0.8615, 0.1687, 0.6159]]}, "definitions": "The barrier for holes is the channel's valence edge less the insulator's, and that for electrons is the insulator's conduction edge less the channel's. By our own rule, the glass's valence edge passes over one filled level for every 20 anions, which in oxides usually puts it 0.2 to 0.7 eV under the highest, and with nitrogen can put it further. Its conduction edge passes over up to as many empty levels that are spread over fewer than ten atoms.", "run_times": ["r²SCAN and HSE06 on the channel's crystal (4 atoms): 11 s on 16 vCPUs (Intel Xeon).", "melt, quench and vibrations of the glass with PET-MAD, 6 runs (123 atoms): 2,472 to 3,175 s each on 4 vCPUs (AMD EPYC).", "r²SCAN relaxation of the glass in the DFT code, 6 runs (123 atoms): 132 to 253 s each on 16 vCPUs (AMD EPYC, Intel Xeon).", "levels of the glass in the DFT code, once with HSE06 and twice with dielectric-dependent PBE0, 6 runs (123 atoms): 309 to 691 s each on 16 vCPUs (AMD EPYC, Intel Xeon).", "melt and quench of the insulator on the channel with PET-MAD, 10 runs (311 atoms): 1,195 to 1,805 s each on 16 vCPUs (AMD EPYC, Intel Xeon).", "r²SCAN relaxation of the stack in the DFT code, 10 runs (401 atoms): 343 to 696 s each on 16 vCPUs (AMD EPYC, Intel Xeon)."]}